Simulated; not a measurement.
{"formula": "Sr2GaSbO6", "space_group": "I4/m", "property": "orbital make-up of the electronic states", "method": {"name": "r²SCAN, with Löwdin's projections of the states", "program": "our DFT code", "known_error": "In our tests on 61 crystals, our DFT code and VASP agreed within 0.05 eV on a centre and 1 point on a share nine times in ten, but another choice of orbitals often changes a share by 10 to 60% of itself, and typically moves a centre by 0.1 eV, or by 0.3 for an early metal's d and 0.7 for a metal's p."}, "notes": ["Our DFT code projects the states on free atoms' orbitals, made orthogonal by Löwdin's method, and our own script averages over energy, so counts and shares are approximate.", "A shell's centre is the mean energy of the middle 80% of its filled states, over all its element's atoms, and its marks are the means around their 10% and 90% points. Its count includes its share of the bonds, so a formally empty shell has one too.", "What a shell has below the lowest energy that is counted, as in the 2s bands of N, O and F, is left out, so its count can be short.", "Energies are from the valence-band top, and states are counted down to −12 eV, or −17 for Ga 4s and Sb 5s. A shell may have gaps between its marks, so its centre is a mean and needn't be a level. Weight in a distant band can pull a mark far out, and the centre too.", "The shares of the highest filled and the lowest empty state are means over any states that are degenerate with them. Those within 0.3 eV can differ, since a flatter band nearby can outweigh that state.", "The rest of the states lies in shells that aren't named, such as most elements' outer s, or in no orbital, as between the atoms. Most metals' empty p shells aren't projected on, so their neighbours' counts and shares take in part of that weight.", "The empty d shell of Sr is projected on for the shares, and not for the counts.", "The d shell of Sr is wide enough to take in part of the neighbours' states, so its weight in the filled states can be too high.", "These states are calculated without spin–orbit coupling, which would split Sb 5p.", "The remaining notes are on the crystal's structure and ground state.", "The gap in r²SCAN is typically 20 to 30% too narrow, by our tests."], "structure": {"cell": {"a": 5.535, "c": 7.961}, "sites": [["Sr", "4d", 0, 0.5, 0.25], ["Ga", "2a", 0, 0, 0], ["Sb", "2b", 0, 0, 0.5], ["O", "4e", 0, 0, 0.2513], ["O", "8h", 0.2152, 0.2846, 0]], "relaxed_in": "r²SCAN", "starting_structure": "a calculated one from the Materials Project"}, "values": {"filled_shells": {"Ga 4s": {"electrons_per_atom": 0.5, "centre_eV": -6.49, "lower_mark_eV": -8.8, "upper_mark_eV": -3.3}, "Ga 4p": {"electrons_per_atom": 0.8, "centre_eV": -4.03, "lower_mark_eV": -6.6, "upper_mark_eV": -2.0}, "Sb 5s": {"electrons_per_atom": 0.7, "centre_eV": -8.06, "lower_mark_eV": -10.0, "upper_mark_eV": -5.9}, "Sb 5p": {"electrons_per_atom": 1.1, "centre_eV": -4.61, "lower_mark_eV": -6.3, "upper_mark_eV": -2.4}, "O 2p": {"electrons_per_atom": 5.2, "centre_eV": -1.98, "lower_mark_eV": -5.2, "upper_mark_eV": -0.5}}, "shares_within_0.3_eV_of_the_valence_band_top_percent": {"O 2p": 97, "Sr 4d": 2, "the rest": 1}, "shares_within_0.3_eV_of_the_conduction_band_bottom_percent": {"Sb 5s": 29, "Ga 4s": 26, "O 2p": 18, "Sr 4d": 1, "the rest": 25}, "shares_of_the_highest_filled_state_percent": {"O 2p": 98, "Sr 4d": 1, "the rest": 1}, "shares_of_the_lowest_empty_state_percent": {"Sb 5s": 29, "Ga 4s": 26, "O 2p": 16, "Sr 4d": 1, "the rest": 27}}, "ground_state": {"method": "r²SCAN", "program": "our DFT code", "energy_above_hull_meV_per_atom": 0, "magnetic_order": "none"}, "run_times": {"this_property": ["Our DFT code, r²SCAN single point with density of states, 2 runs (10 atoms, 7×7×7 k-mesh, 14×14×14 k-mesh for the density of states): 10 to 16 s each on 16 vCPUs (AMD EPYC).", "Of these, the runs added for the analysis of the shells used 2.7 vCPU-minutes.", "Of these, the runs added for the analysis of the band edges used 4.3 vCPU-minutes."]}}